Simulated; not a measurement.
{"formula": "Sn(SO3)2", "space_group": "P2_1/c", "property": "point defect", "of": {"defect": "C on O's site", "site": ["O", "4e", 0.3693, 0.6511, 0.581]}, "method": {"name": "r²SCAN supercell at one k-point, searched from several starting structures in PBEsol, corrected for its size, and set against HSE06's band edges", "program": "VASP 6.6.1, with our DFT code for the band edges and the permittivity, and pydefect 0.10.1 for the correction", "known_error": "Twenty-four acceptors' levels were 0.26 eV from measured ones on average, and mostly too deep; formation energies were 0.5 eV off for Schottky and Frenkel pairs, nearly all in halides, and a like calculation of neutral oxygen vacancies was 0.8 eV off."}, "notes": ["Only the nearest neighbours are listed, so longer bonds may be left out.", "The remaining notes are on the crystal's structure and ground state.", "The gap in r²SCAN is typically 20 to 30% too narrow, by our tests."], "caution": "Some of these results are doubtful; see the notes after them.", "structure": {"cell": {"a": 4.734, "b": 8.421, "c": 7.083, "beta": 114}, "sites": [["Sn", "2a", 0, 0, 0], ["S", "4e", 0.3432, 0.1589, 0.7092], ["O", "4e", 0.0859, 0.0769, 0.7522], ["O", "4e", 0.2746, 0.1619, 0.2107], ["O", "4e", 0.3693, 0.6511, 0.581]], "relaxed_in": "r²SCAN", "starting_structure": "a guess, made by putting other elements into another crystal's structure, and relaxing or resizing it with learned potentials"}, "values": {"stable_charges": null, "transition_levels": null, "formation_energy_with_fermi_level_at_valence_band_top_eV": null, "formation_energy_with_fermi_level_in_mid_gap_eV": null}, "ground_state": {"method": "r²SCAN", "program": "our DFT code", "energy_above_hull_meV_per_atom": 53, "magnetic_order": "none"}, "notes_on_the_results": {"notes": ["Charges from +4 to −2 were calculated, in a supercell of 72 atoms whose images lie 10.0 Å apart. There, at one mean-value k-point, away from Γ, VASP relaxed 26 defect structures with PBEsol, and then, with r²SCAN, the best at each charge that the defect held. A relaxation stops, often at its first step in the second functional, once it is predicted to gain under 4 meV more in the first or 8 meV in the second, and that gain is counted. One that runs out of steps may have up to 50 meV left. The size correction (after Kumagai and Oba) uses a static permittivity of 5.1 to 9.1 by axis. Of three sites it is on the one that is lowest at a charge of −2, by 1.10 and 1.20 eV in PBEsol. Its other charges were started only there, and on another site its levels may differ.", "The band edges are HSE06's, by our DFT code, 4.4 eV apart. Aligned by the mean electrostatic potential, HSE06's valence-band top lies 0.66 eV below r²SCAN's, and its conduction-band bottom 0.24 eV above r²SCAN's, whose gap is 3.48 eV with the supercell's settings. These values leave out spin–orbit coupling, which hardly changes the ground state's gap. Unless it is said below, a deep level stays put while those edges move, so its depth changes by that edge's shift.", "The defect's levels aren't settled, since at a charge of +4 and +2 the whole cell rearranged. Started from the same rearrangement, the perfect supercell gains nothing that matters in PBEsol, so the rearrangement is the defect's own, and reaches too far for this cell.", "The study goes on without counting those runs of the defect, so none of the numbers below is settled. That leaves no calculated state at a charge of +4, though one there may be stable. It may lie far lower, so any formation energy below may be far too high, and any charge beyond those that were calculated is a guess. As the Fermi level rises through the gap, the defect's charge goes from +3 to 0, then −2. (+3/0) lies 0.98 eV above the valence-band top and 3.40 eV below the conduction-band bottom. It takes more than one electron at once (negative U), and there the charge +2 lies 0.47 eV higher and +1 lies 0.05 eV higher. (0/−2) lies 2.87 eV above the valence-band top and 1.50 eV below the conduction-band bottom. It takes more than one electron at once, but there the charge −1 lies 0.03 eV higher, so near that a negative U isn't shown.", "At a charge of −2, it has 1 O at 1.21 Å, where O had 1 S at 1.56 Å and 1 Sn at 2.05 Å (of which 1 Sn is now 2.26 Å away and 1 S is now 1.76 Å away), and lies 0.7 Å off the site, and one O atom has moved 1.9 Å off its site. At a charge of 0, it has 1 O at 1.20 Å, where O had 1 S at 1.56 Å and 1 Sn at 2.05 Å (of which 1 Sn is now 2.26 Å away and 1 S is now 1.80 Å away), and lies 0.7 Å off the site, and one O atom has moved 2.1 Å off its site. At a charge of +3, with one unpaired electron and 79% of the atoms' spin on one S and one O, it has 1 O at 1.13 Å, where O had 1 S at 1.56 Å and 1 Sn at 2.05 Å (of which 1 Sn is now 2.50 Å away and 1 S is now 3.18 Å away), and lies 0.6 Å off the site, and one S atom has moved 1.8 Å away from the defect's site.", "Formation energy, not settled: 3.88 eV with the Fermi level in mid-gap (0.95 eV at the valence-band top and 0.87 eV at the conduction-band bottom), under the conditions of growth that favour the defect most, with chemical potentials, counted from the elements at 0 K, of −0.65 eV for C and −1.72 eV for O, in equilibrium with elemental S, solid SnO₂ from the Materials Project, solid Sn(SO₄)₂ from the Materials Project and solid CO₂ from the Materials Project. These energies put the crystal 53 meV per atom above its competing phases of other formulas, so it is taken as level with them, which narrows the chemical potentials' range or fixes them.", "At a charge of −2 the defect can capture a hole from the valence-band top, which frees 2.85 eV. Its luminescence isn't settled, since its levels aren't, so these numbers are only for information. The atoms then move, by 4.6 amu^½ Å in mass-weighted distance, and give 0.88 eV to phonons, so the emission peaks at 1.97 eV. Of that relaxation, 0.24 eV is the correction for the cell's size, mostly for the ions' polarisation beyond it. The motion and its forces are only those within the cell. By the forces that set off that motion, the phonons' mean energy is 54 meV, and so the Huang–Rhys factor is 16. That makes the band 0.51 eV wide at half its height in the cold, and 0.58 eV at 300 K. The two states' parabolas cross 1.1 eV up, which is the classical barrier to capture without light. Any error in HSE06's gap passes into these energies. This capture is at the level (−1/−2), 2.85 eV above the valence-band top and 1.53 eV below the conduction-band bottom. That isn't among the levels above, since the state at a charge of −1 misses being stable by 0.03 eV where it comes nearest. In that state, with one unpaired electron and 42% of the atoms' spin on one Sn, it has 1 O at 1.21 Å and 1 S at 1.75 Å, where O had 1 S at 1.56 Å and 1 Sn at 2.05 Å (of which 1 Sn is now 2.25 Å away), and lies 0.7 Å off the site, and one O atom has moved 1.9 Å off its site.", "At a charge of +4 and +2 at least one starting structure didn't settle, or rearranged the whole cell, and is left out.", "These further numbers aren't settled. States at a charge of +4 and +2 aren't counted, since the whole cell rearranged. If they are counted, then by r²SCAN's own states, at +4, +3, +2, +1, 0, −1 and −2, (+4/+2) lies 0.42 eV above the valence-band top, and (+2/0) lies 1.31 eV above the valence-band top."]}, "run_times": {"this_property": ["Our DFT code, r²SCAN single point (18 atoms, 40 k-points): 17 s on 4 vCPUs (Intel Xeon).", "Our DFT code, HSE06 single point with band energies (18 atoms, 24 k-points, bands at 2 k-points): 40 s on 16 vCPUs (AMD EPYC).", "Our DFT code, r²SCAN single point with band energies (18 atoms, 72 k-points, bands at 4 k-points): 32 s on 4 vCPUs (Intel Xeon).", "Our DFT code, r²SCAN DFPT Γ-point phonons, permittivity and Born charges with their ground state (18 atoms, 40 k-points, further k-points of its own for the field's response): 29 s on 16 vCPUs (AMD EPYC).", "pydefect, finite-size charge corrections, 34 runs: 2 to 4 s each on 4 vCPUs (AMD EPYC), summing to 95 s.", "Its runs, timed or not, include those on the perfect crystal, and any on an element, but not those behind its hull of competing phases."]}}